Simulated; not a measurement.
{"formula": "SrZr4(PO4)6", "space_group": "R-3", "property": "point defect", "of": {"defect": "Nb on Zr's site", "site": ["Zr", "6c", 0, 0, 0.3559]}, "method": {"name": "HSE06 supercell at one k-point, with the atoms held where r²SCAN left them after a search in PBEsol, and corrected for its size", "program": "VASP 6.6.1, with our DFT code for the band gap and the permittivities, and pydefect 0.10.1 for the correction"}, "notes": ["VASP then ran HSE06 on five of the defect's structures and on the perfect cell, with the atoms held. Those are the states that were stable in r²SCAN or might become so, with any other spin that lay lowest in PBEsol but that neither of the two could hold, and the hybrid hasn't tested any other charge. The valence-band top is the perfect cell's highest level, moved by r²SCAN's step from its k-point to the true top, and the gap of 6.4 eV is HSE06's by our DFT code.", "Each charge's spin was chosen at a k-point that splits degenerate levels, and in PBEsol unless another came close there, so a higher one may be the true one. Only the nearest neighbours are listed, so longer bonds may be left out.", "The remaining notes are on the crystal's structure and ground state.", "The gap in r²SCAN is typically 20 to 30% too narrow, by our tests."], "caution": "Some of these results are doubtful; see the notes after them.", "values": {"host_band_gap_eV": 6.41, "stable_charges": [1, 0, -1, -2], "further_charges_may_be_stable": true, "transition_levels": [{"charges": "+1/0", "above_valence_band_eV": 3.83, "below_conduction_band_eV": 2.59}, {"charges": "0/-1", "above_valence_band_eV": 5.03, "below_conduction_band_eV": 1.38}, {"charges": "-1/-2", "above_valence_band_eV": 6.38, "below_conduction_band_eV": 0.03}]}, "structure": {"cell": {"a": 8.738, "c": 23.458}, "sites": [["Sr", "3a", 0, 0, 0], ["Zr", "6c", 0, 0, 0.1496], ["Zr", "6c", 0, 0, 0.3559], ["P", "18f", 0.0083, 0.2907, 0.7476], ["O", "18f", 0.0025, 0.1822, 0.0881], ["O", "18f", 0.0035, 0.8086, 0.1972], ["O", "18f", 0.0568, 0.2201, 0.4029], ["O", "18f", 0.0652, 0.2187, 0.6975]], "relaxed_in": "r²SCAN", "starting_structure": "a calculated one from the Materials Project"}, "ground_state": {"method": "r²SCAN", "program": "our DFT code", "energy_above_hull_meV_per_atom": 0, "magnetic_order": "none"}, "notes_on_the_results": {"notes": ["Charges from +1 to −3 were calculated, in a supercell of 105 atoms whose images lie 9.3 Å apart. There, at one mean-value k-point, away from Γ, VASP relaxed 23 defect structures with PBEsol, and then, with r²SCAN, the best at each charge that the defect held. A relaxation stops, often at its first step in the second functional, once it is predicted to gain under 4 meV more in the first or 8 meV in the second, and that gain is counted. One that runs out of steps may have up to 50 meV left. The size correction (after Kumagai and Oba) uses a static permittivity of 8.9 to 11.9 by axis. Of two sites it is on the one that is lowest at a charge of +1, by 0.26 eV in PBEsol. Its other charges were started only there, and on another site its levels may differ.", "As the Fermi level rises through the gap, the defect's charge goes from +1 to 0, then −1, then −2. (+1/0) lies 3.83 eV above the valence-band top and 2.59 eV below the conduction-band bottom. (0/−1) lies 5.03 eV above the valence-band top and 1.38 eV below the conduction-band bottom. (−1/−2) lies 6.38 eV above the valence-band top and 0.03 eV below the conduction-band bottom.", "Counting from the valence-band top, the study from r²SCAN's energies, in the same gap, has (+1/0) at 4.05 eV; (0/−1) at 5.09 eV; (−1/−2) at 6.12 eV.", "At a charge of +1, it has 6 O at 1.97 to 2.02 Å, where Zr had 6 O at 2.05 to 2.11 Å. At a charge of 0, with one unpaired electron and 92% of the atoms' spin on one Nb, it has 6 O at 1.99 to 2.11 Å, where Zr had 6 O at 2.05 to 2.11 Å. At a charge of −1, with two unpaired electrons and 96% of the atoms' spin on one Nb, it has 6 O at 2.12 to 2.21 Å, where Zr had 6 O at 2.05 to 2.11 Å. At a charge of −2, with three unpaired electrons and 96% of the atoms' spin on one Nb, it has 6 O at 2.19 to 2.33 Å, where Zr had 6 O at 2.05 to 2.11 Å.", "At a charge of −3 the run of a structure that isn't among the stable ones in r²SCAN didn't finish soundly, and is left out.", "Where Nb has a partly filled d or f shell, its levels are less sure, since its structures and spins come from semilocal functionals, and a hybrid too can misplace such a shell. That near the conduction-band bottom, and at so high a charge, (−1/−2) may not lie in the gap at all, given the error of the correction for the cell's size.", "In the study in r²SCAN, the last electron at a charge of −2 is bound hardly more deeply, if at all, than one that traps itself in the perfect crystal, which gains 0.99 eV with its self-interaction avoided. So it may belong or pass to the host, and that charge may not be stable. HSE06 often makes so wide a gap too narrow, by a few tenths of an eV or, in the widest, by over 2 eV, so levels may lie further from one edge or both than is given, and one just inside the true gap may be missed."], "on_the_method": {"known_error": "Twenty donors' levels were 0.13 eV from measured ones on average, but the eight deeper than 0.1 eV were 0.3 off and the worst 1.2."}}, "run_times": {"this_property": ["Our DFT code, r²SCAN single point (35 atoms, 25 k-points): 13 s on 4 vCPUs (AMD EPYC).", "Our DFT code, HSE06 single point with band energies (35 atoms, 16 k-points, bands at 1 k-point): 96 s on 16 vCPUs (AMD EPYC).", "Our DFT code, r²SCAN single point with band energies (35 atoms, 50 k-points, bands at 4 k-points): 13 s on 16 vCPUs (AMD EPYC).", "Our DFT code, r²SCAN DFPT Γ-point phonons, permittivity and Born charges with their ground state (35 atoms, 25 k-points, further k-points of its own for the field's response): 83 s on 16 vCPUs (AMD EPYC).", "pydefect, finite-size charge corrections, 28 runs: 2 to 4 s each on 4 vCPUs, summing to 81 s.", "Its runs, timed or not, include those on the perfect crystal, and the semilocal search for the defect's structures."]}}